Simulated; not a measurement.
{"material": "amorphous La₀.₈Ti₀.₂O₁.₆ on 4H-SiC", "family": "amorphous insulators on GaN and silicon carbide", "design": {"channel": "4H-SiC", "host": "La", "guest": "Ti", "share": 0.2, "nitrogen": 0}, "what": "one cell of amorphous La₀.₈Ti₀.₂O₁.₆", "formula": "La28Ti7O56", "method": "Quenched from the melt with the learned potential PET-MAD, which also gave the vibrations, and relaxed with its cell in r²SCAN (our DFT code). The gap with vibrations is from one snapshot, so its difference from the gap at rest is noisy. A gap is at Γ. It passes over one filled level for every 20 anions, and up to as many empty ones that are spread over fewer than ten atoms. The optical permittivity is from r²SCAN in VASP.", "check_against_measurements": {"summary": "Barriers for holes were compared with 18 photoemission values from three groups, mostly of simple oxides on GaN. A change of insulator within one group's values was 0.63 eV off, against 1.03 eV for predicting no change, but among the metal oxides alone it was hardly better than predicting no change. Barriers for electrons failed the same check (1.6 eV off, no better than no change), and oxynitrides, the interface's own dipole and the other properties are unchecked.", "properties": {"barrier for holes": {"bar": "missed, with an error in a change of 0.63 eV, where 0.5 was allowed and predicting no change gives 1.03", "least_change_taken_as_resolved": "0.65 eV"}}, "failed": {"barrier for electrons": "an error in a change of 1.63 eV, against a bar of 0.50 and 1.60 for predicting no change"}}, "known_limit": "Against 12 measured cases on GaN and SiC, ten of this method's conduction edges were within about 0.8 eV, as often high as low. MgO's was about 3 eV too low, and that of an oxide of Al and Ti 1.5 eV too high. So a change in the barrier for electrons between insulators was no better than predicting none.", "caveats": ["By our own rule, a cell is partly crystallised if its cations' strongest Bragg peak is over half a perfect crystal's. Glassy ones have 0.15 to 0.4 of it, and some lie between.", "The hybrid's gaps of these glasses can miss those of real films by about 2 eV either way. Silica's is 9.9 eV against a measured 8.9 (Afanas'ev and Stesmans, 2000), and MgO's barriers on GaN are 2.3 eV for holes and 0.1 for electrons, against a measured 1.2 and 2.8 (Supardan and colleagues, 2019)."], "quench_ps": 14.1, "partly_crystallised": false, "density_g_cm3": 5.598, "optical_permittivity_zz": 4.18, "gap_ev": {"r2scan": 4.013, "hse06": 5.041, "dielectric_dependent_pbe0": 5.689, "dielectric_dependent_pbe0_with_vibrations": 5.392}, "cations": {"La": {"anions_around": 6.714, "median_bond_angstrom": 2.476}, "Ti": {"anions_around": 4.429, "median_bond_angstrom": 1.837}}, "largest_force_left_ev_angstrom": 0.053, "structure_from_learned_potential": {"lattice_angstrom": [[11.458, 0.0, 0.0], [0.0, 11.458, 0.0], [0.0, 0.0, 11.458]], "sites_fractional": [["O", 0.3065, 0.3061, 0.2062], ["O", 0.7088, 0.1314, 0.7071], ["O", 0.4148, 0.0374, 0.6248], ["La", 0.7707, 0.5001, 0.5978], ["O", 0.8209, 0.6201, 0.4128], ["La", 0.1145, 0.9016, 0.2755], ["La", 0.3735, 0.7249, 0.0534], ["La", 0.3162, 0.0281, 0.836], ["O", 0.0137, 0.7418, 0.7863], ["O", 0.0183, 0.9415, 0.4516], ["O", 0.4446, 0.5017, 0.0934], ["O", 0.7222, 0.0769, 0.0657], ["O", 0.5444, 0.6764, 0.9386], ["La", 0.3096, 0.6736, 0.3995], ["La", 0.607, 0.5964, 0.3112], ["O", 0.4707, 0.8198, 0.5282], ["O", 0.7647, 0.5465, 0.7929], ["O", 0.6167, 0.8245, 0.7619], ["O", 0.667, 0.3274, 0.6018], ["La", 0.6147, 0.2446, 0.4069], ["La", 0.6364, 0.9559, 0.6175], ["O", 0.7973, 0.8037, 0.9983], ["O", 0.9002, 0.9865, 0.266], ["Ti", 0.4542, 0.4676, 0.564], ["O", 0.3017, 0.2439, 0.7697], ["O", 0.907, 0.5868, 0.0378], ["O", 0.4872, 0.1326, 0.2879], ["La", 0.5212, 0.9213, 0.295], ["O", 0.816, 0.8366, 0.6013], ["O", 0.6974, 0.7815, 0.2365], ["La", 0.8404, 0.1393, 0.8824], ["O", 0.2929, 0.6149, 0.8598], ["O", 0.9933, 0.4795, 0.2937], ["O", 0.675, 0.9835, 0.4223], ["O", 0.4421, 0.3101, 0.5215], ["La", 0.0301, 0.8751, 0.9503], ["Ti", 0.3603, 0.4558, 0.2171], ["O", 0.7061, 0.5723, 0.1345], ["O", 0.9132, 0.217, 0.2035], ["O", 0.7896, 0.3515, 0.9864], ["La", 0.3022, 0.1803, 0.3782], ["Ti", 0.859, 0.0777, 0.1483], ["O", 0.5178, 0.0803, 0.8835], ["O", 0.4724, 0.9375, 0.1042], ["La", 0.8278, 0.8413, 0.3918], ["La", 0.6005, 0.9064, 0.9571], ["Ti", 0.9797, 0.5861, 0.4103], ["O", 0.1187, 0.9935, 0.8152], ["O", 0.2409, 0.8274, 0.6254], ["Ti", 0.805, 0.7088, 0.123], ["La", 0.6213, 0.4895, 0.9539], ["La", 0.5098, 0.2435, 0.7364], ["O", 0.2602, 0.5768, 0.2205], ["La", 0.9868, 0.1455, 0.4044], ["La", 0.45, 0.701, 0.7529], ["La", 0.0082, 0.9259, 0.6537], ["O", 0.1446, 0.1025, 0.2642], ["O", 0.5821, 0.5565, 0.5246], ["La", 0.8287, 0.4043, 0.1806], ["O", 0.8725, 0.9506, 0.8245], ["La", 0.9473, 0.4414, 0.8865], ["La", 0.2983, 0.4154, 0.8974], ["O", 0.4746, 0.4606, 0.7228], ["Ti", 0.8088, 0.2269, 0.6191], ["La", 0.1095, 0.2513, 0.6971], ["La", 0.0796, 0.6013, 0.1398], ["La", 0.4762, 0.1689, 0.0703], ["O", 0.2895, 0.1429, 0.0083], ["O", 0.4459, 0.73, 0.2645], ["O", 0.9946, 0.5399, 0.559], ["La", 0.1505, 0.6225, 0.6912], ["O", 0.8852, 0.3396, 0.6982], ["La", 0.8033, 0.7472, 0.7938], ["O", 0.3915, 0.8473, 0.8832], ["O", 0.1296, 0.4417, 0.7695], ["O", 0.1221, 0.4237, 0.0293], ["O", 0.6629, 0.3917, 0.2917], ["La", 0.1215, 0.2182, 0.0821], ["O", 0.4227, 0.492, 0.3604], ["O", 0.4973, 0.325, 0.9287], ["O", 0.9349, 0.7481, 0.2092], ["O", 0.3282, 0.5721, 0.5758], ["O", 0.1694, 0.7968, 0.0962], ["O", 0.0976, 0.6948, 0.3823], ["O", 0.9417, 0.1242, 0.6241], ["Ti", 0.3474, 0.9148, 0.5473], ["O", 0.8163, 0.2412, 0.4582], ["O", 0.0119, 0.2425, 0.891], ["O", 0.9726, 0.0517, 0.0415], ["O", 0.1496, 0.219, 0.4987], ["O", 0.3049, 0.9418, 0.393]]}, "structure_after_r2scan": {"lattice_angstrom": [[11.545, 0.085, -0.109], [0.085, 11.318, -0.359], [-0.109, -0.359, 11.637]], "sites_fractional": [["O", 0.2697, 0.3208, 0.2378], ["O", 0.7115, 0.1221, 0.713], ["O", 0.4297, 0.0414, 0.6532], ["La", 0.7727, 0.487, 0.5966], ["O", 0.818, 0.6091, 0.404], ["La", 0.0948, 0.9126, 0.2471], ["La", 0.3657, 0.7287, 0.0723], ["La", 0.335, 0.0616, 0.8509], ["O", 0.0333, 0.7364, 0.7662], ["O", 0.0201, 0.9345, 0.4342], ["O", 0.4376, 0.4666, 0.1149], ["O", 0.7501, 0.0581, 0.0483], ["O", 0.511, 0.6819, 0.9403], ["La", 0.3016, 0.6905, 0.4145], ["La", 0.5961, 0.5876, 0.3014], ["O", 0.4709, 0.826, 0.5347], ["O", 0.7835, 0.5551, 0.7889], ["O", 0.6186, 0.8304, 0.7799], ["O", 0.6661, 0.312, 0.6063], ["La", 0.6201, 0.2413, 0.4016], ["La", 0.6368, 0.9431, 0.622], ["O", 0.7693, 0.7808, 0.9978], ["O", 0.8848, 0.001, 0.2717], ["Ti", 0.4618, 0.4746, 0.5542], ["O", 0.307, 0.2546, 0.7659], ["O", 0.8956, 0.5732, 0.053], ["O", 0.4858, 0.1419, 0.2792], ["La", 0.5168, 0.9267, 0.3015], ["O", 0.8198, 0.8335, 0.5991], ["O", 0.6923, 0.778, 0.2423], ["La", 0.8409, 0.1362, 0.8807], ["O", 0.2784, 0.6065, 0.838], ["O", 0.9866, 0.458, 0.2831], ["O", 0.6677, 0.9975, 0.4329], ["O", 0.4439, 0.3129, 0.5203], ["La", 0.1051, 0.8751, 0.9125], ["Ti", 0.3397, 0.4615, 0.2316], ["O", 0.6911, 0.5689, 0.1262], ["O", 0.921, 0.2137, 0.1797], ["O", 0.7776, 0.3476, 0.9728], ["La", 0.3008, 0.1882, 0.3863], ["Ti", 0.882, 0.0627, 0.1363], ["O", 0.5254, 0.0968, 0.9216], ["O", 0.4647, 0.9024, 0.1103], ["La", 0.8284, 0.8413, 0.3889], ["La", 0.6012, 0.9095, 0.9747], ["Ti", 0.9702, 0.5598, 0.4101], ["O", 0.1462, 0.0269, 0.7693], ["O", 0.2409, 0.8301, 0.6], ["Ti", 0.7949, 0.7029, 0.1247], ["La", 0.6306, 0.5104, 0.9284], ["La", 0.5144, 0.2553, 0.7264], ["O", 0.257, 0.598, 0.2235], ["La", 0.9861, 0.1552, 0.4049], ["La", 0.4225, 0.7126, 0.762], ["La", 0.0255, 0.9162, 0.6308], ["O", 0.1444, 0.109, 0.2697], ["O", 0.5972, 0.5307, 0.498], ["La", 0.8156, 0.3961, 0.167], ["O", 0.914, 0.9463, 0.8306], ["La", 0.948, 0.4359, 0.8921], ["La", 0.2907, 0.4153, 0.9023], ["O", 0.5038, 0.4839, 0.7072], ["Ti", 0.8068, 0.2134, 0.6206], ["La", 0.106, 0.2273, 0.7046], ["La", 0.069, 0.6016, 0.1544], ["La", 0.4945, 0.2339, 0.0775], ["O", 0.3051, 0.2038, 0.0096], ["O", 0.4432, 0.7323, 0.2823], ["O", 0.9805, 0.5057, 0.5534], ["La", 0.1443, 0.5889, 0.6746], ["O", 0.8808, 0.3175, 0.7151], ["La", 0.8232, 0.7634, 0.7945], ["O", 0.3208, 0.8597, 0.889], ["O", 0.1167, 0.4283, 0.7744], ["O", 0.1242, 0.4332, 0.0338], ["O", 0.6444, 0.3611, 0.2561], ["La", 0.1248, 0.2322, 0.0986], ["O", 0.4094, 0.5002, 0.3701], ["O", 0.5048, 0.353, 0.9091], ["O", 0.9263, 0.7563, 0.2109], ["O", 0.3354, 0.5831, 0.579], ["O", 0.1623, 0.7852, 0.0887], ["O", 0.0858, 0.6671, 0.3998], ["O", 0.9377, 0.1093, 0.6068], ["Ti", 0.3529, 0.9298, 0.5576], ["O", 0.8218, 0.2613, 0.4659], ["O", 0.011, 0.2337, 0.9109], ["O", 0.0176, 0.0086, 0.069], ["O", 0.1482, 0.2139, 0.5096], ["O", 0.3249, 0.9677, 0.4084]]}, "run_times": ["r²SCAN and HSE06 on the channel's crystal in our DFT code (8 atoms): 8 s on 16 vCPUs (Intel Xeon).", "melt, quench and vibrations of the glass with PET-MAD, 6 runs (91 atoms): 893 to 1,368 s each on 4 vCPUs (AMD EPYC, Intel Xeon).", "r²SCAN relaxation of the glass in our DFT code, 6 runs (91 atoms): 183 to 804 s each on 16 vCPUs (AMD EPYC, Intel Xeon).", "levels of the glass in our DFT code, once with HSE06 and twice with dielectric-dependent PBE0, 6 runs (91 atoms): 216 to 385 s each on 16 vCPUs (AMD EPYC).", "melt and quench of the insulator on the channel with PET-MAD, 10 runs (271 atoms): 1,094 to 1,405 s each on 16 vCPUs (AMD EPYC).", "r²SCAN relaxation of the stack in our DFT code, 10 runs (367 atoms): 263 to 639 s each on 16 vCPUs (AMD EPYC, Intel Xeon)."]}